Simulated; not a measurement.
{"formula": "Na2Pb3NpS6", "space_group": "C2/m", "property": "altermagnetism and spin splitting", "method": {"name": "r²SCAN+rVV10", "program": "dft", "known_error": "Its classing of a given order agreed with a second analysis for all 137 antiferromagnets in our tests, so it is as sure as the calculated order and structure."}, "notes": ["In the calculated order, spins are opposed in all of the Np–Np pairs at 7.06 Å and in none at 7.10 Å. The real crystal's pattern can be another.", "The values leave out spin–orbit coupling.", "The remaining notes are on the crystal's structure and ground state.", "A partly filled 5f shell has several states in r²SCAN, and a calculation can end in one that is up to 0.1 eV per atom above the lowest, with another gap and another ranking of the magnetic orders.", "The moments on neptunium are the spins alone, without the orbital moment, which opposes the spin and is usually as large or larger. The real moments on neptunium, and their order, may be quite different, or they may vanish.", "r²SCAN puts the filled 5f levels of neptunium too high and the empty ones too low, so the real gap may be much wider than r²SCAN's.", "r²SCAN+rVV10 can choose the wrong magnetic order, or give one to a crystal that really has none."], "structure": {"cell": {"a": 7.096, "b": 12.208, "c": 7.159, "beta": 108.64}, "sites": [["Na", "4g", 0, 0.1669, 0], ["Pb", "2c", 0, 0, 0.5], ["Pb", "4h", 0, 0.333, 0.5], ["Np", "2b", 0, 0.5, 0], ["S", "4i", 0.2693, 0, 0.2457], ["S", "8j", 0.2329, 0.3449, 0.2275]], "relaxed_in": "r²SCAN+rVV10", "starting_structure": "a calculated one from the Alexandria database"}, "values": {"is_altermagnet": false, "largest_spin_moment_within_a_sphere_μB": 2.96}, "ground_state": {"method": "r²SCAN+rVV10", "program": "dft", "energy_above_hull_meV_per_atom": 6, "magnetic_order": "antiferromagnetic"}, "notes_on_the_results": {"notes": ["It isn't an altermagnet, since a translation takes one spin's atoms to the other's, which makes the two spins' bands the same at every k-point. None of the orders that were searched is one."]}}